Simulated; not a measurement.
{"material": "amorphous Si₅₄Al₄₆ oxide", "family": "silicate glasses and oxynitrides", "design": {"base": "Si", "second": "Al", "second_percent": 46, "third": null, "third_percent": 0, "fourth": null, "fourth_percent": 0, "nitrogen": 0}, "nominal_atomic_percent": {"Al": 16.61, "O": 63.9, "Si": 19.49}, "method": "One cell of this glass, which learned potentials quenched from the melt and DFT then relaxed. One cell's values scatter about the glass's. Springs kept the hot anions from pairing. So fast a quench leaves more disorder than a real glass has, and the composition may really crystallise or unmix. VASP then calculated the cells in r²SCAN+rVV10 at one k-point, without spin. A cell counts as relaxed if no force is over 0.15 eV/Å. A learned potential proposes how the ions follow a strain or a field, and directions in which it slides are pinned. That can leave one cell's modulus a fifth too high. The moduli are Voigt's averages, an upper bound. Neighbours are counted within 1.32 times the cation's usual distance to its three nearest anions, and their means are over the cations. The mean bond length averages each kind of bond's median. The formation energy is from the elements' crystals and molecules, whose runs had their own cutoff and k-meshes, with no correction. The electrons' responses are plain r²SCAN's. The spectrum is of independent electrons on a finer mesh, with the empty bands raised by HSE06's shift. Tauc's line is fitted where α is 30,000 to 200,000 per cm, and no gap is given where it ends well below the cells' lowest transitions. The index is at 633 nm, from ε∞ in a finite field, with that spectrum's dispersion.", "check_against_measurements": {"summary": "Against measurements on dense films and bulk glasses of oxides and oxynitrides, this method's mean error, and its root-mean-square error in a change, were: density 1% low and 5% (45 cases); Young's modulus 18% low and 21% (29 cases); index 1% high and 3% (34 cases); dielectric constant κ 3% low and 37% (76 cases); Tauc gap 13% low and 23% (31 cases, and 1 with no value). Over amorphous materials of all sorts, they were 1% high and 2% for 50 bond lengths, and 1% high and 13% for 53 coordination numbers. No formation energy or thermal conductivity was compared.", "properties": {"density": {"bar": "met", "least_change_taken_as_resolved": "12%"}, "Young's modulus": {"bar": "missed, with an error in a change of 21% (23% among films), against a bar of 11% and 64% for predicting no change", "least_change_taken_as_resolved": "26%"}, "refractive index": {"bar": "missed, with an error in a change of 4.1% among films, against a bar of 3.5% and 19% for predicting no change", "least_change_taken_as_resolved": "7%"}, "dielectric constant κ": {"bar": "missed, with an error in a change of 37% (45% among films), against a bar of 15% and 90% for predicting no change", "least_change_taken_as_resolved": "45%"}, "Tauc gap": {"bar": "missed, with an error in a change of 23%, against a bar of 9% and 39% for predicting no change", "least_change_taken_as_resolved": "26%"}, "mean bond length": {"bar": "missed, with an error in a change of 2.7% among films, against a bar of 2% and 22% for predicting no change", "least_change_taken_as_resolved": "4%"}, "mean coordination number": {"bar": "missed, with an error in a change of 13% (15% among films), against a bar of 10% and 69% for predicting no change", "least_change_taken_as_resolved": "17%"}}}, "atoms_in_the_cell": {"Al": 16, "O": 62, "Si": 19}, "density_g_per_cm3": 2.617, "youngs_modulus_gpa": 94.002, "mean_coordination": 4.143, "mean_bond_length_angstrom": 1.708, "formation_energy_ev_per_atom": -3.024, "bulk_modulus_gpa": 61.509, "shear_modulus_gpa": 37.743, "failures": [], "structure_from_the_learned_potential": {"cubic_cell_side_angstrom": 10.79, "positions_angstrom": {"Al": [[8.969, 2.027, 2.028], [9.173, 9.846, 2.111], [0.042, 8.343, 3.785], [1.04, 3.753, 1.123], [7.33, 7.578, 1.015], [6.605, 2.771, 0.767], [1.862, 1.246, 5.328], [2.031, 10.382, 9.636], [9.973, 5.366, 2.329], [9.669, 3.817, 10.19], [3.399, 7.778, 9.673], [1.367, 5.277, 9.028], [5.007, 5.432, 8.103], [4.226, 0.643, 6.295], [7.554, 6.92, 7.176], [3.351, 2.077, 0.602]], "O": [[5.565, 1.627, 6.246], [4.446, 7.227, 8.285], [7.795, 0.542, 5.512], [3.916, 6.503, 3.558], [7.236, 3.2, 5.069], [2.406, 4.311, 5.197], [4.624, 5.646, 1.258], [4.979, 2.427, 0.85], [7.815, 10.541, 2.956], [6.026, 4.984, 3.431], [4.454, 9.869, 7.025], [10.462, 8.593, 1.988], [1.304, 10.183, 0.405], [0.98, 2.331, 4.398], [6.224, 7.863, 6.597], [0.452, 6.53, 8.314], [9.479, 2.294, 9.463], [10.326, 8.072, 10.199], [2.135, 4.264, 7.871], [8.717, 7.64, 8.182], [2.822, 3.855, 0.648], [0.624, 4.162, 10.198], [3.465, 0.562, 10.315], [10.118, 0.551, 1.613], [9.836, 3.553, 1.274], [9.76, 0.675, 7.312], [2.406, 8.895, 8.928], [9.271, 1.717, 3.73], [0.77, 4.389, 2.889], [3.422, 0.578, 4.605], [5.906, 10.508, 10.735], [8.699, 4.796, 3.591], [8.071, 9.326, 0.703], [1.112, 10.672, 6.002], [3.843, 9.028, 3.61], [1.623, 7.876, 4.196], [7.383, 3.03, 2.366], [1.656, 10.649, 2.935], [4.488, 4.452, 6.788], [4.041, 0.134, 1.904], [3.644, 7.658, 5.881], [9.044, 5.327, 9.624], [7.197, 3.981, 10.492], [6.241, 7.392, 2.34], [6.792, 5.559, 8.177], [9.809, 9.791, 4.094], [2.697, 6.159, 10.156], [8.87, 6.725, 1.397], [8.368, 6.089, 5.901], [2.971, 2.077, 6.527], [10.064, 6.722, 3.868], [10.613, 4.61, 5.34], [7.74, 2.229, 7.523], [6.814, 6.713, 10.428], [4.076, 8.721, 0.229], [1.207, 0.582, 8.538], [0.404, 6.121, 1.217], [4.655, 4.636, 9.604], [8.06, 0.101, 9.226], [7.779, 1.34, 0.703], [1.605, 1.92, 1.259], [10.764, 9.081, 7.755]], "Si": [[1.02, 3.918, 4.457], [7.439, 5.405, 9.727], [8.788, 1.345, 8.397], [10.304, 7.394, 0.83], [0.344, 10.607, 7.416], [7.485, 10.704, 10.705], [5.221, 6.193, 2.665], [3.257, 10.451, 3.255], [7.237, 3.974, 3.677], [10.262, 7.775, 8.561], [4.4, 10.268, 0.413], [0.96, 0.41, 1.543], [4.711, 8.269, 6.934], [3.201, 7.718, 4.344], [3.767, 5.061, 0.054], [8.693, 0.29, 4.217], [7.097, 1.911, 6.075], [3.032, 3.793, 6.634], [9.443, 5.615, 4.897]]}}, "structure_relaxed_by_dft": {"cubic_cell_side_angstrom": 10.749, "positions_angstrom": {"Al": [[8.935, 2.026, 2.029], [9.119, 9.819, 2.11], [0.001, 8.308, 3.8], [1.033, 3.773, 1.127], [7.29, 7.556, 1.019], [6.577, 2.74, 0.751], [1.887, 1.226, 5.252], [2.018, 10.341, 9.611], [9.915, 5.352, 2.319], [9.649, 3.798, 10.147], [3.396, 7.75, 9.642], [1.367, 5.27, 8.984], [4.981, 5.401, 8.06], [4.205, 0.651, 6.308], [7.503, 6.888, 7.141], [3.325, 2.101, 0.572]], "O": [[5.537, 1.642, 6.422], [4.436, 7.186, 8.267], [7.695, 0.539, 5.514], [3.866, 6.458, 3.545], [7.129, 3.175, 5.046], [2.391, 4.304, 5.163], [4.612, 5.655, 1.235], [4.951, 2.405, 0.858], [7.75, 10.504, 2.949], [5.982, 4.962, 3.406], [4.408, 9.82, 6.996], [10.405, 8.567, 2.003], [1.288, 10.144, 0.415], [0.99, 2.306, 4.334], [6.178, 7.82, 6.541], [0.447, 6.509, 8.249], [9.517, 2.264, 9.433], [10.287, 8.054, 10.151], [2.142, 4.252, 7.841], [8.671, 7.621, 8.129], [2.812, 3.859, 0.658], [0.635, 4.163, 10.158], [3.443, 0.563, 10.296], [10.085, 0.558, 1.641], [9.796, 3.548, 1.268], [9.776, 0.708, 7.211], [2.394, 8.858, 8.898], [9.203, 1.719, 3.742], [0.755, 4.391, 2.881], [3.488, 0.602, 4.585], [5.897, 10.486, 10.598], [8.65, 4.752, 3.578], [8.04, 9.294, 0.687], [1.182, 10.599, 5.952], [3.831, 8.971, 3.659], [1.581, 7.836, 4.192], [7.343, 3.003, 2.344], [1.701, 10.628, 2.94], [4.484, 4.438, 6.728], [4.113, 0.088, 1.916], [3.583, 7.572, 5.895], [9.017, 5.303, 9.575], [7.171, 3.953, 10.443], [6.211, 7.385, 2.355], [6.76, 5.534, 8.142], [9.734, 9.751, 4.118], [2.681, 6.143, 10.105], [8.83, 6.698, 1.396], [8.297, 6.018, 5.887], [2.945, 2.072, 6.484], [9.997, 6.681, 3.867], [10.548, 4.548, 5.334], [7.791, 2.289, 7.491], [6.79, 6.687, 10.39], [4.092, 8.679, 0.23], [1.219, 0.584, 8.496], [0.411, 6.108, 1.217], [4.629, 4.595, 9.554], [8.08, 0.101, 9.139], [7.768, 1.327, 0.68], [1.603, 1.928, 1.257], [10.716, 9.058, 7.7]], "Si": [[1.006, 3.893, 4.434], [7.411, 5.378, 9.685], [8.822, 1.356, 8.334], [10.267, 7.379, 0.827], [0.382, 10.569, 7.352], [7.481, 10.664, 10.613], [5.183, 6.182, 2.658], [3.306, 10.404, 3.257], [7.182, 3.943, 3.654], [10.218, 7.754, 8.512], [4.417, 10.233, 0.405], [0.97, 0.42, 1.56], [4.668, 8.222, 6.908], [3.154, 7.66, 4.353], [3.755, 5.051, 0.046], [8.615, 0.291, 4.228], [7.047, 1.926, 6.103], [3.026, 3.779, 6.594], [9.383, 5.563, 4.891]]}}, "run_times": ["melt and quench on the learned potential PET-MAD-S 1.6, 3 runs (97 atoms): 6,291 to 6,544 s each on 4 vCPUs (AMD EPYC).", "r²SCAN+rVV10 relaxation in VASP, 6 runs (97 atoms): 187 to 283 s each on 16 vCPUs (AMD EPYC, Intel Xeon).", "r²SCAN response to a field in VASP, 4 runs (97 atoms): 554 to 899 s each on 16 vCPUs (AMD EPYC, Intel Xeon).", "r²SCAN+rVV10 force constants in VASP, 4 runs (97 atoms): 357 to 645 s each on 16 vCPUs (AMD EPYC, Intel Xeon).", "r²SCAN+rVV10 elastic constants in VASP, 6 runs (97 atoms): 476 to 868 s each on 16 vCPUs (AMD EPYC, Intel Xeon).", "HSE06 levels in VASP, 4 runs (97 atoms): 97 to 128 s each on 16 vCPUs (AMD EPYC).", "r²SCAN optical spectrum in VASP, 4 runs (97 atoms): 297 to 627 s each on 16 vCPUs (AMD EPYC, Intel Xeon).", "melt and quench on the learned potential PET-MAD-S 1.6 (with VASP's single points, to correct its pressure), 3 runs (97 atoms): 6,417 to 6,493 s each on 4 vCPUs (AMD EPYC).", "r²SCAN response to a field in VASP (again, by damped steps, as the Born charges had missed their sum rule), 2 runs (97 atoms): 1,303 to 1,658 s each on 16 vCPUs (AMD EPYC)."]}